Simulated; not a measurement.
{"series": "Permittivity and gap: perovskite SrTiO₃ with 1 Bi for Sr and 1 M for Sr in 8 formula units, in the lowest arrangement found, stress-free", "what_changes": "M", "about": "These values are gathered from the members' own records, and the series may have further members that aren't given here. A pair of members is compared in the methods that have both. The methods disagree on it if two put it in opposite orders, each by more than any stated margin, and it's otherwise too close to tell if one is within that margin. Signs are counted likewise. A percentage is null where the mean size is within the margin. Agreement between methods doesn't show that they're right.", "quantities": [{"quantity": "1000 over the mean static permittivity"}, {"quantity": "the permittivity between fields of ±1 MV/cm along the most polarisable axis", "methods_and_checks": ["DFT in VASP at 0 K, in small ordered cells, from structures that the learned potential PET-MAD proposed. Each functional has its own relaxations. Of the checks against measurements that bear on such cells, r²SCAN+rVV10 passed none and missed 1, as the members' records say. A doped cell is one arrangement in one shape of cell, either of which can decide the sign of a change."], "agreement": {"margin": 6.1, "all methods": {"on_each_pair's_order": {"agree": 1, "disagree": 0}}}}, {"quantity": "the gap, in eV", "methods_and_checks": ["DFT in VASP at 0 K, in small ordered cells, from structures that the learned potential PET-MAD proposed. Each functional has its own relaxations, but for the hybrids and any G₀W₀, which are on the r²SCAN+rVV10 structures. Of the checks against measurements that bear on such cells, HSE06 passed 1 and missed none, as the members' records say. A doped cell is one arrangement in one shape of cell, either of which can decide the sign of a change."], "agreement": {"margin": 0.02, "all methods": {"on_each_pair's_order": {"agree": 0, "disagree": 1}}}}]}